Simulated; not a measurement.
{"formula": "SrLaGa", "space_group": "Cmcm", "property": "relaxed structure and formation energy", "method": {"name": "r²SCAN", "program": "dft", "known_error": "On alloys and other crystals with few anions or none in our tests, it missed measured formation enthalpies by 0.05 eV per atom and volumes by 1.5% on average. Its competing phases and elements may have used any of our builds. Put on one zero, their energies agreed within 0.13 meV per atom in nine of ten, but about one magnetic run in fifty ended in another state."}, "notes": ["A learned potential took the relaxation's first steps, and DFT finished it. No distortion of lower symmetry was looked for, except any that an order of spins or orbitals brings, so the crystal may be unstable against one.", "The states at the Fermi level are averaged over about 0.1 eV.", "Our list of phases has no other structure of this formula, so none was compared."], "caution": "Some of these results are doubtful; see the notes after them.", "structure": {"cell": {"a": 4.566, "b": 22.749, "c": 4.279}, "sites": [["Sr", "4c", 0, 0.1863, 0.25], ["La", "4c", 0, 0.4306, 0.25], ["Ga", "4c", 0, 0.034, 0.25]], "relaxed_in": "r²SCAN", "before_relaxation": {"source": "a calculated one from the Alexandria database", "space_group": "Cmcm", "cell": {"a": 4.546, "b": 22.698, "c": 4.263}, "sites": [["Sr", "4c", 0, 0.1866, 0.25], ["La", "4c", 0, 0.4304, 0.25], ["Ga", "4c", 0, 0.0352, 0.25]]}}, "values": {"formation_energy_eV_per_atom": -0.429, "energy_above_hull_meV_per_atom": null, "cohesive_energy_eV_per_atom": 3.28, "band_gap_eV": 0.0, "states_at_fermi_level_per_eV_per_atom": 0.63, "unenhanced_sommerfeld_coefficient_mJ_per_K2_per_mol_of_atoms": 1.49, "density_g_per_cm3": 4.43, "volume_Å3_per_atom": 37.04, "magnetic_order": "antiferromagnetic", "kind_of_order_is_decided_in_this_method": true, "net_moment_μB_per_formula_unit": 0.0, "dimensions_of_bonding": 3, "is_polar": false, "nearest_neighbours_Å": {"Ga–Ga": 2.64, "La–Ga": 3.23, "Sr–Ga": 3.46}, "neighbours": {"Sr": "1 Ga at 3.46 Å, 4 La at 4.11 Å and 6 Sr (4 at 4.27 and 2 at 4.28 Å)", "La": "6 Ga (4 at 3.23 and 2 at 3.28 Å), 2 La at 3.81 Å and 4 Sr at 4.11 Å", "Ga": "2 Ga at 2.64 Å (108° apart), 6 La (4 at 3.23 and 2 at 3.28 Å) and 1 Sr at 3.46 Å"}, "lowest_mixture_of_other_formulas": [{"formula": "LaGa", "space_group": "Cmcm", "share_of_atoms": 0.667, "formation_energy_eV_per_atom": -0.69, "structure_is_from": "the Materials Project"}, {"formula": "Sr", "share_of_atoms": 0.333}], "energy_above_that_mixture_meV_per_atom": null}, "notes_on_the_results": {"notes": ["The hull is built from a list of measured and predicted phases of these elements, in the same method. Most of those were relaxed by a learned potential and then loosely by DFT, which in a few left the potential's cell as it was. Unlike the crystal, the competing phases and elements weren't searched for opposed orders of spins that no one atom holds, which could lower some of them.", "The formation energy is relative to fcc Sr (ferromagnetic in r²SCAN, unlike the real metal; the moments lower that metal by about 8 meV per Sr atom), double hcp La and α-Ga. The magnetic state that is counted for Sr and La may not be the lowest in this method, and a lower one would raise the formation energy.", "Each spin is spread over several atoms or lies between them. The spin density's absolute value adds up to 0.80 μB per formula unit, and the moments within atomic spheres, without their signs, to 0.04. The state that counts as parallel spins has a net moment of 0.88 μB per formula unit. DFT often gives a metal weak moments that the real one lacks, so this one's may not be real.", "In its magnetic order, a distortion shifts atoms by up to 0.01 Å, which is averaged out in the structure that is given."]}, "run_times": {"relaxation_and_ground_state": ["The learned potential PET-MAD, first guess at the structure, which DFT may not use (6 atoms): 11 s on 4 vCPUs (AMD EPYC).", "r²SCAN single point, 9 runs: from 16 s (6 atoms, 144 k-points, light settings) to 3.6 min (6 atoms, 144 k-points, spin-polarised, light settings) on 4 vCPUs, summing to 8.4 min.", "r²SCAN single point, 4 runs (12 atoms, spin-polarised, light settings): from 25 s (80 k-points) to 77 s (98 k-points) on 16 vCPUs (Intel Xeon), summing to 2.5 min.", "r²SCAN relaxation, 5 runs (spin-polarised): from 17 s (6 atoms, 243 k-points, 6 steps) to 2.5 min (6 atoms, 480 k-points, 5 steps) on 16 vCPUs, summing to 5.8 min.", "r²SCAN single point, 25 runs (spin-polarised): from 14 s (6 atoms, 80 k-points, light settings) to 5.0 min (12 atoms, 240 k-points) on 4 vCPUs (Intel Xeon), summing to 31 min.", "r²SCAN relaxation (12 atoms, 96 k-points, spin-polarised, 6 steps): 8.1 min on 4 vCPUs (Intel Xeon).", "r²SCAN relaxation (12 atoms, 240 k-points, spin-polarised, 3 steps): 77 s on 16 vCPUs (Intel Xeon).", "r²SCAN single point with band energies (12 atoms, 240 k-points, bands at 154 k-points, spin-polarised): 2.8 min on 16 vCPUs (Intel Xeon).", "Together these used 6.5 vCPU-hours."]}}